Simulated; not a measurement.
{"formula": "YbMo6Se8", "space_group": "R-3", "property": "orbital make-up of the electronic states", "method": {"name": "r²SCAN, with Löwdin's projections of the states", "program": "our DFT code", "known_error": "In our tests on 61 crystals, our DFT code and VASP agreed within 0.05 eV on a centre and 1 point on a share nine times in ten, but another choice of orbitals often changes a share by 10 to 60% of itself, and typically moves a centre by 0.1 eV, or by 0.3 for an early metal's d and 0.7 for a metal's p."}, "notes": ["Our DFT code projects the states on free atoms' orbitals, made orthogonal by Löwdin's method, and our own script averages over energy, so counts and shares are approximate.", "A shell's centre is the mean energy of the middle 80% of its filled states, over all its element's atoms, and its marks are the means around their 10% and 90% points. Its count includes its share of the bonds, so a formally empty shell has one too.", "Energies are from the Fermi level, and states are counted down to −12 eV, or −17 for Yb 5d, Mo 4d and Se 4p. A shell may have gaps between its marks, so its centre is a mean and needn't be a level. Weight in a distant band can pull a mark far out, and the centre too.", "Densities of states are of both spins, and are converged to about 5%, except beside narrow peaks and in dips. Those at the Fermi level are averaged over about 0.1 eV, so beside a steep edge they take in its tail.", "The rest of the states lies in shells that aren't named, such as most elements' outer s, or in no orbital, as between the atoms. Most metals' empty p shells aren't projected on, so their neighbours' counts and shares take in part of that weight.", "The d shell of Yb is wide enough to take in part of the neighbours' states, so its weight in the filled states and at the Fermi level can be too high.", "These states are calculated without spin–orbit coupling, which would split Se 4p and Yb 4f.", "The remaining notes are on the crystal's structure and ground state.", "r²SCAN binds trivalent Yb too weakly, by about 0.6 eV for each Yb atom beyond its usual error, and divalent YbCl₂ by 0.4, in our tests against measurement. It also puts Yb's filled 4f levels too high, which narrows the gap of a compound of divalent Yb or closes it."], "caution": "The crystal's structure or ground state is in some doubt; see the notes after the results.", "structure": {"cell": {"a": 9.55, "c": 11.864}, "sites": [["Yb", "3a", 0, 0, 0], ["Mo", "18f", 0.0167, 0.1684, 0.4065], ["Se", "6c", 0, 0, 0.2381], ["Se", "18f", 0.0021, 0.6266, 0.749]], "relaxed_in": "r²SCAN", "starting_structure": "a calculated one from the Materials Project"}, "values": {"filled_shells": {"Yb 5d": {"electrons_per_atom": 1.6, "centre_eV": null, "lower_mark_eV": null, "upper_mark_eV": -1.3}, "Yb 4f": {"electrons_per_atom": 13.6, "centre_eV": -0.63, "lower_mark_eV": -0.9, "upper_mark_eV": -0.3}, "Mo 4d": {"electrons_per_atom": 5.2, "centre_eV": -2.46, "lower_mark_eV": -6.0, "upper_mark_eV": -0.6}, "Se 4p": {"electrons_per_atom": 4.4, "centre_eV": -3.47, "lower_mark_eV": -5.5, "upper_mark_eV": -1.3}}, "states_at_the_fermi_level_per_eV_per_atom": 0.86, "mean_states_per_eV_per_atom_in_ranges_from_the_fermi_level": {"−1.5 to 0 eV": 1.32, "−0.3 to 0 eV": 0.61, "0 to 0.3 eV": 0.48, "0 to 1.5 eV": 0.099}, "shares_at_the_fermi_level_percent": {"Mo 4d": 41, "Yb 4f": 35, "Se 4p": 20, "Yb 5d": 1, "the rest": 3}, "states_at_the_fermi_level_per_eV_per_atom_of_its_element": {"Yb 5d": 0.14, "Yb 4f": 4.44, "Mo 4d": 0.89, "Se 4p": 0.32}}, "ground_state": {"method": "r²SCAN", "program": "our DFT code", "energy_above_hull_meV_per_atom": 0, "magnetic_order": "ferromagnetic", "kind_of_order_is_decided_in_this_method": false}, "notes_on_the_results": {"notes": ["Part of Yb 5d lies far down, among the s bands, which pull its lower mark down to −13.6 eV, and can pull its centre too, which comes out at −6.16 eV, so neither is given as a value.", "Within 1.5 eV of the Fermi level the density of states, per eV and atom and averaged over about 0.1 eV, is highest (3.70) at −0.70 eV. It stays above half of that from −0.83 to −0.58 eV. Unaveraged, it is under 0.002, as in a gap or a very light band, from about +0.28 to +1.48 eV.", "The remaining notes are on the crystal's structure and ground state.", "The magnetic order is undecided, since the lowest states are too close to rank with confidence. DFT often gives a metal weak moments that the real one lacks, so this one's may not be real.", "The ground state's Fermi level lies about 0.3 eV below a gap of about 1.2 eV, with 2 holes between them for every 15 atoms."]}, "run_times": {"this_property": ["Our DFT code, r²SCAN single point with density of states (15 atoms, 6×6×6 k-mesh, 10×10×10 k-mesh for the density of states, spin-polarised): 2.6 min on 16 vCPUs (AMD EPYC)."]}}